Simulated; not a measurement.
{"formula": "Sr2CuRuO6", "space_group": "I4/m", "property": "magnetic ground state among collinear orders", "method": {"name": "r²SCAN+U (U = 3 eV on Cu)", "program": "dft", "known_error": "It can choose the wrong order, or give one to a crystal that really has none, and on three antiferromagnets of divalent Cu in our tests, r²SCAN with a U made the strongest coupling 1.3 to 1.9 times the measured one. Its competing phases and elements may have used any of our builds. Put on one zero, their energies agreed within 0.13 meV per atom in nine of ten, but about one magnetic run in fifty ended in another state."}, "notes": ["The moments are spins alone, and a site's is that within a sphere whose radius is about 0.4 of its atom's shortest bond. That holds only a third to three quarters of a 4d or 5d ion's spin.", "A label such as O1 counts that element's sites, in the structure's order.", "The polarisation is averaged over about 0.1 eV."], "caution": "Some of these results are doubtful; see the notes after them.", "values": {"magnetic_order": "ferrimagnetic", "kind_of_order_is_decided_in_this_method": true, "net_moment_μB_per_formula_unit": 1.0, "magnetisation_T": 0.096, "site_moments_μB": {"Cu": -0.67, "Ru": 1.04, "O1": 0.1}, "spin_polarisation_at_fermi_level_percent": 100, "whole_band_gap_of_the_insulating_spin_eV": 1.11, "list_of_orders": [{"order": "the ground state's order (spins opposed in all of the Cu–Ru pairs at 3.78 Å and all at 4.26 Å)", "energy_meV_per_magnetic_atom": -14.2}, {"order": "spins opposed in half of the Cu–Ru pairs at 3.78 Å and half at 4.26 Å", "energy_meV_per_magnetic_atom": -2.9}, {"order": "spins opposed in all of the Cu–Ru pairs at 3.78 Å and none at 4.26 Å", "energy_meV_per_magnetic_atom": -2.6}, {"order": "parallel spins", "energy_meV_per_magnetic_atom": 0}]}, "structure": {"cell": {"a": 5.344, "c": 8.506}, "sites": [["Sr", "4d", 0, 0.5, 0.25], ["Cu", "2a", 0, 0, 0], ["Ru", "2b", 0, 0, 0.5], ["O", "4e", 0, 0, 0.2728], ["O", "8h", 0.1992, 0.3076, 0]], "relaxed_in": "r²SCAN+U (U = 3 eV on Cu)", "starting_structure": "a calculated one from the Open Quantum Materials Database"}, "ground_state": {"method": "r²SCAN+U", "program": "dft", "energy_above_hull_meV_per_atom": 15}, "notes_on_the_results": {"notes": ["By their coarse meshes of k-points, the list's energies can be several meV off.", "The crystal's relaxation began in space group P-1 with 10 atoms in the primitive cell, and ended within 0.03 Å of the higher symmetry of space group I4/m.", "Spins are opposed in all of the Cu–Ru pairs at 3.78 Å and in all at 4.25 Å. The pairs that O bridges at over 140° are Cu–O–Ru at 3.78 Å (156°) and 4.25 Å (180°), all opposed.", "This is the lowest state found from 12 collinear starts. The list's distances and energies, per Cu or Ru atom, are from rougher runs with fewer k-points, on the structure relaxed from parallel spins. With the two compared states relaxed and with the full k-points, this state lies 16.0 meV per Cu or Ru atom below parallel spins. The list leaves out further states, from +2.6 up.", "The electrons with a U may settle in several states, and this is the lowest that a search found in this cell.", "It is a half-metal, with its gap in the minority spin.", "The crystal comes out as a metal with its U, which suits insulators: a U favours moments, and an order of charges or orbitals that would open a gap can be missed.", "The ground state leaves out spin–orbit coupling, which is strong on Ru, and can change or remove the moments, and with them the order and any gap."]}}